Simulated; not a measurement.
{"title": "A matched pair for the selective deposition of Ru: Ru(tmm)(CO)₃, with AcOH as the inhibitor, on oxidised Ru and on SiO₂", "precursor": "Ru(tmm)(CO)₃ [tricarbonyl(trimethylenemethane)ruthenium]", "inhibitor": "AcOH [acetic acid]", "co-reactant": "H₂ [hydrogen]", "series": ["Selective deposition: Ru(tmm)(CO)₃ [tricarbonyl(trimethylenemethane)ruthenium], after AcOH [acetic acid], on two surfaces. The first is each member in turn, and the second is amorphous SiO₂ with 4.1 OH per nm²", "Selective deposition: Ru(tmm)(CO)₃ [tricarbonyl(trimethylenemethane)ruthenium], after each inhibitor, on two surfaces. The first is a disordered RuO₂ layer on Ru(0001), with 3.8 OH per nm² (a model of ruthenium's native oxide), and the second is amorphous SiO₂ with 4.1 OH per nm²"], "method": "Plane-wave PAW DFT, on periodic slabs. Learned potentials quenched any glass and proposed the poses and paths, and r²SCAN+rVV10 refined the lowest, so it gives the structures, bond lengths and charges. The other functionals' energies are single points on those structures, with hybrids only where the slab has a gap. A lower pose or path may exist, and only a few sorts of first reaction were searched. On a layer those were up to three sorts at what is left of the surface, and one attack on the inhibitor.", "known_errors": "Such calculations failed our test of whether they predict a measured selectivity. A kinetic rule, which we fixed beforehand, turned their energies into a call of growth on one surface, on the other, or with no selectivity. It was right for 22 of 50 published cases (44%), where always saying “no selectivity” is right for 25. Of the 25 selective cases it got 6 and had 3 backwards, and it called 9 of the other 25 selective. Where all the functionals agreed it was right for 19 of 38. On 24 further cases it got 11, as does that same guess. This tests the slabs, the energies and that rule together, and says nothing of any one energy's accuracy. The simpler comparisons of rates that are given here weren't tested themselves, and neither they nor the methods' agreement should be read as a forecast of whether or where a film grows. Each surface is one small, ideal patch, which is taken to stay as it is. A rate is that of the most reactive site that was found, however scarce, so a face with few such sites can seem as reactive as one with many. Steps, grain boundaries, dirt, later reactions, the precursor's decomposition in the gas and the growth of nuclei are left out, so a ratio of first steps' rates isn't a film's selectivity. This method's transition states missed our check against measurements: r²SCAN+rVV10 put 18 of 19, mostly of small molecules on silicon and metals, lower against the gas than experiments do, and was off by 0.38 eV on average (76% of their mean size, or 3.7 decades in a rate at 250 °C), and rev-vdW-DF2 by 0.30 eV (59%). A second check judged r²SCAN+rVV10's mean errors by pass marks that we fixed beforehand. Its measurements are mostly of small molecules, and its desorptions mostly of weakly bound ones, near 200 K. The 55 free-energy barriers to desorption from metals were 22% off, mostly too high, which passes, but is no better than guessing one value for all (rev-vdW-DF2 was 30% off, mostly too low, and misses). Without Au and Ag r²SCAN+rVV10's error is 32%, which would miss. The 31 on bare oxides and graphite were 18% off, which passes (rev-vdW-DF2 was 29% off, and misses). The 20 prefactors of desorption were 1.5 decades off, mostly too high, which only just passes, but is no better than guessing one value for all. The 16 free-energy barriers to a first reaction on metals were 26% off, mostly too low, which misses (rev-vdW-DF2 was 26% off, mostly too low, and misses). The 14 free-energy barriers to a layer's decomposition on metals were 51% off, mostly too high, which misses, and is no better than guessing one value for all (rev-vdW-DF2 was 50% off, and misses). The worst was four times too high, in a perfect layer that left its fragments no free site, and 3 more layers gave no value. The 10 chances that a precursor reacts at a collision were 4.2 decades off, too high in 8, which misses, and is no better than guessing one value for all (rev-vdW-DF2 was 4.0 decades off, too high in 8, and misses). About half of those references are our estimates from the dose that saturates a face, whereas the calculation is for its best site. The 12 chances that H₂ or CH₄ reacts at a collision with a metal were 1.6 decades off, too high in 12, which passes (rev-vdW-DF2 was 1.0 decades off, too high in 10, and passes). The 43 full layers' densities were 27% off, which misses. On metals the outcome was right for 42 of 43 molecules that react on heating, and 18 of 27 that leave whole, which misses. Another 5 of its slowest cases hadn't ended. No rate was checked for a precursor of Mo, Ru or Hf, on a native oxide, or for any precursor on a layer. The SiO₂ slab isn't in its lowest form. The values here count from the slab as it was prepared, unless they say otherwise.", "definitions": "Energies are electronic ones, in eV, with no zero-point term. A binding energy, a top and a reaction energy count from the surface and the molecule apart, and are negative where they lie lower. A reaction's top is its highest saddle, or what stands in for one, and its products may lie higher still. Its barrier is that top above the whole molecule's bound state, as it's given. No barrier was searched between that state and the gas or a path's start, so the desorption barrier is taken as the binding's size. A reaction's values are those of the site where its path was followed, and its product may lie lower at another. A table of the fastest reaction's rates takes each method's own fastest at each temperature. But on a layer each reaction's way in from the gas was followed too, and gives the top where it's the harder step. A layer's loss counts from the intact layer, with any co-reactant apart. It's that of one of the better-held molecules, so a weaker one may go sooner, and the last ones later. A method that has no value for it is given r²SCAN+rVV10's in the fates. Those and the uptakes are a freshly dosed layer's, before any co-reactant. A star marks what is bound to the surface, and ·H a molecule or ligand that has taken up a hydrogen.", "rates": {"about": "Rates are by transition-state theory, from each named method's energies on r²SCAN+rVV10's structures, with a value for each temperature. The spread is the range of the methods' logarithms. rev-vdW-DF2 and optB88-vdW are close kin, so their agreement shows little. Gases are ideal, with their translation, rigid rotation, symmetry number and spin. Calculated vibrations are r²SCAN+rVV10's harmonic ones, of the whole molecule and of the surface's light atoms that it engages. A small imaginary one counts as real, and any under 50 cm⁻¹ is raised to that. Estimated vibrations come from a rule of ours, which turns a gas's rigid motions into soft vibrations and is fitted to calculated ones, so their prefactors are only typical ones. On 919 calculated states, most of them outside that fit, it misses the free energy's thermal part by 12% on average (about 13-fold in a rate at 280 °C), and by far more with bulky ligands, so it's shifted to match a like calculated state where there is one. For a bulky precursor that is bonded or reacting on an insulator's layer, that shift instead comes from fits of ours to how tightly its structure is held, made on about 4,000 calculated states. With each face left out in turn, they miss those states' thermal part by 5% on average (about threefold in a rate at 250 °C). They're less sure in the most crowded states, and at a top that is no saddle. On a conductor's layer the same fits are used, and are less sure, since they were made on insulators. They're corrected there by half of their mean miss on the clean face, for that precursor or else for others. Every site is taken to cover 0.2 nm², to match the calculated one, to ignore its neighbours and to trap each molecule that strikes it while it's empty. Desorption follows from that by detailed balance. “At once” marks a constant over kT/h, about 10¹³ s⁻¹, where this theory fails and no spread is given. A reaction's rate is how fast an unreacted site is converted for good, if that were its only reaction. A product can fall back until its by-product leaves, or until a further step uses it up, which is assumed to take a second. Only the time that a site spends unreacted is counted, so a rate can exceed that step's. A layer's group that leaves as a molecule counts as lost only once it's in the gas. The rate includes the wait for a molecule, so it can't exceed the collisions, and methods that all reach that limit may still differ on the barrier. Tunnelling, other conformers and a weakly bound molecule's free gliding are left out, so the spread isn't the whole error. These are single steps on an ideal face, and not rates of growth.", "celsius": [150, 250, 350], "pressures_Pa": {"precursor": 10, "inhibitor": 100, "co-reactant": 100}}, "surfaces": {"oxidised Ru": {"is": "a disordered RuO₂ layer on Ru(0001), with 3.8 OH per nm² (a model of ruthenium's native oxide)", "note": "This is one patch of 1.6 nm², whose sites differ from each other and from other patches', and it has many forms of much the same energy. Its thickness and oxygen content were set, and not calculated. In r²SCAN+rVV10 some of its Ru have weak moments, which weren't checked against a measurement.", "work_function_eV": {"r²SCAN+rVV10": 5.54}}, "SiO₂": {"is": "amorphous SiO₂ with 4.1 OH per nm²", "note": "This is one patch of 1.5 nm² of one glass, whose sites differ from each other and from other patches'. It has strained small rings, and hollows about 5 Å deep.", "its_form_here": "These are the values of another form of the surface, 0.02 eV below the prepared one in r²SCAN+rVV10, to which it relaxed once a molecule was taken off.", "slab's_band_edges_from_the_vacuum_eV": {"r²SCAN+rVV10": {"highest_filled": -7.92, "lowest_empty": -1.73}, "HSE06-D3(BJ)": {"highest_filled": -8.86, "lowest_empty": -1.55}}}}, "precursor_on_the_clean_surfaces": {"oxidised Ru": {"cell": "1.57 nm², 132 atoms before the gas, 1×1 k-points and 540 eV", "whole_molecule": {"held_by": "3 bonds between its C and the face's Ru and 1 bond between its Ru and the face's O", "shortest_distances_Å": {"its C to the face's Ru": 1.89, "its Ru to the face's O": 1.97}, "its_most_stretched_bond": "Ru–C, by 44%", "bader_charge_of_the_bound_molecule_e": 0.23, "binding_energy_eV": {"r²SCAN+rVV10": -1.14, "rev-vdW-DF2": -0.59, "optB88-vdW": -0.79, "spread": "0.55 eV (48%)"}, "vibrations": "calculated", "desorption": {"log10_prefactor_per_second_at_250_C": 19.6, "log10_rate_constant_per_second": {"r²SCAN+rVV10": [7.1, 9.5, 11.1], "rev-vdW-DF2": ["at once", "at once", "at once"], "optB88-vdW": [11.3, 12.9, "at once"]}}}, "fastest_reaction_by_r²SCAN+rVV10_at_250_C": {"equation": "O–H* + Ru(tmm)(CO)₃ → O–Ru(CO)₃(tmm·H)*", "sort": "addition of the face's O–H to its tmm ligand and its Ru", "lengths_at_its_top_Å": {"O–H, parting": 1.0, "H–C, forming": 1.8, "Ru–O, forming": 2.73}, "bader_charge_of_the_gas's_atoms_at_its_end_e": 0.48, "reaction_energy_eV": {"r²SCAN+rVV10": -1.54, "rev-vdW-DF2": -1.25, "optB88-vdW": -1.56, "spread": "0.31 eV (20%)"}, "vibrations": "calculated", "log10_prefactor_per_second_at_250_C": 14.5}, "other_reactions": [{"equation": "Ru(tmm)(CO)₃ → Ru(tmm)(CO)₂* + CO*, and then CO leaves to the gas", "r²SCAN+rVV10": {"reaction_energy_with_the_by_product_in_the_gas_eV": 0.74}}, {"equation": "Ru(tmm)(CO)₃ → C₇H₅O₃Ru* + H*, by C–H scission", "r²SCAN+rVV10": {"reaction_energy_eV": -0.24}}, {"equation": "Ru(tmm)(CO)₃ → Ru(tmm)(CO)₂* + CO", "r²SCAN+rVV10": {"reaction_energy_with_the_by_product_in_the_gas_eV": 0.33, "the_same_with_the_product_settled_to_a_lower_form_which_the_rates_do_not_use_eV": -0.47}}, {"equation": "Ru(tmm)(CO)₃ → Ru(CO)₃* + tmm*", "r²SCAN+rVV10": {"reaction_energy_eV": -0.67}}]}, "SiO₂": {"whole_molecule": {"held_by": "1 hydrogen bond between its O and the face's H", "shortest_distances_Å": {"its O to the face's H": 2.04}, "bader_charge_of_the_bound_molecule_e": 0.04, "binding_energy_eV": {"r²SCAN+rVV10": -0.86, "rev-vdW-DF2": -0.73, "optB88-vdW": -1.06, "HSE06-D3(BJ)": -0.93, "ωB97M-V": -0.89, "spread": "0.33 eV (38%)"}, "vibrations": "calculated", "desorption": {"log10_prefactor_per_second_at_250_C": 17.6, "log10_rate_constant_per_second": {"r²SCAN+rVV10": [8.8, 10.5, 11.6], "rev-vdW-DF2": [10.3, 12.7], "optB88-vdW": [6.3, 8.5, 9.9], "HSE06-D3(BJ)": [7.9, 9.8, 11.0], "ωB97M-V": [8.4, 10.2, 11.4]}}}, "fastest_reaction_by_r²SCAN+rVV10_at_250_C": {"equation": "O–H* + Ru(tmm)(CO)₃ → O–Ru(CO)₃(tmm·H)*", "doubts": ["Some of these results are doubtful; see the notes after them."], "sort": "addition of the face's O–H to its tmm ligand and its Ru", "lengths_at_its_top_Å": {"O–H, parting": 1.51, "H–C, forming": 1.3, "Ru–O, forming": 3.41}, "bader_charge_of_the_gas's_atoms_at_its_end_e": 0.73, "reaction_energy_eV": {"r²SCAN+rVV10": -1.23, "rev-vdW-DF2": -1.05, "optB88-vdW": -1.39, "HSE06-D3(BJ)": -1.19, "ωB97M-V": -1.33, "spread": "0.34 eV (28%)"}, "vibrations": "calculated", "log10_prefactor_per_second_at_250_C": 12.0, "notes_on_the_results": {"doubts": ["By r²SCAN+rVV10 at 250 °C its product mostly falls back, so its rate rests on the assumed further step, and would be higher if that is quicker.", "Its reaction energy is that of a lower form of the product, to which no way was calculated."]}}, "other_reactions": [{"equation": "Ru(tmm)(CO)₃ → Ru(tmm)(CO)₂* + CO", "doubts": ["Some of these results are doubtful; see the notes after them."], "r²SCAN+rVV10": {"reaction_energy_with_the_by_product_in_the_gas_eV": 0.93}, "notes_on_the_results": {"doubts": ["Its saddle is very loose, or another motion's."]}}]}}, "inhibitor_on_the_clean_surfaces": {"oxidised Ru": {"cell": "1.57 nm², 132 atoms before the gas, 1×1 k-points and 540 eV", "whole_molecule": {"held_by": "1 bond between its O and the face's Ru and 1 hydrogen bond between its H and the face's O", "shortest_distances_Å": {"its O to the face's Ru": 2.14, "its H to the face's O": 1.61}, "its_most_stretched_bond": "O–H, by 4%", "bader_charge_of_the_bound_molecule_e": 0.11, "binding_energy_eV": {"r²SCAN+rVV10": -1.51, "rev-vdW-DF2": -1.23, "optB88-vdW": -1.36, "spread": "0.28 eV (19%)"}, "vibrations": "calculated", "desorption": {"log10_prefactor_per_second_at_250_C": 17.7, "log10_rate_constant_per_second": {"r²SCAN+rVV10": [0.8, 4.0, 6.2], "rev-vdW-DF2": [4.1, 6.7, 8.5], "optB88-vdW": [2.5, 7.4]}}}, "fastest_reaction_by_r²SCAN+rVV10_at_250_C": {"equation": "OH* + AcOH → OAc* + H₂O", "doubts": ["Some of these results are doubtful; see the notes after them."], "sort": "condensation of its O–H with the face's O–H group", "desorption_barrier_of_the_by_product_eV": {"r²SCAN+rVV10": 0.83, "rev-vdW-DF2": 0.75, "optB88-vdW": 0.83, "spread": "0.08 eV (10%)"}, "vibrations": "calculated", "notes_on_the_results": {"doubts": ["No barrier was found on the path to its product, so its rate is an upper limit."]}}, "other_reactions": [{"equation": "AcOH → OAc* + H*, by O–H scission", "doubts": ["Some of these results are doubtful; see the notes after them."], "r²SCAN+rVV10": {"reaction_energy_eV": -1.51}, "notes_on_the_results": {"doubts": ["At 250 °C its product mostly falls back.", "Another proposed path, which might be lower, came to nothing in DFT.", "Its saddle is very loose, or another motion's."]}}]}, "SiO₂": {"whole_molecule": {"held_by": "2 hydrogen bonds between its O and the face's H and 1 hydrogen bond between its H and the face's O", "shortest_distances_Å": {"its O to the face's H": 1.74, "its H to the face's O": 1.82}, "bader_charge_of_the_bound_molecule_e": 0.03, "binding_energy_eV": {"r²SCAN+rVV10": -1.1, "rev-vdW-DF2": -1.05, "optB88-vdW": -1.18, "HSE06-D3(BJ)": -1.12, "ωB97M-V": -1.06, "spread": "0.13 eV (12%)"}, "vibrations": "calculated", "desorption": {"log10_prefactor_per_second_at_250_C": 17.8, "log10_rate_constant_per_second": {"r²SCAN+rVV10": [5.9, 8.2, 9.7], "rev-vdW-DF2": [6.5, 8.7, 10.1], "optB88-vdW": [4.9, 7.4, 9.0], "HSE06-D3(BJ)": [5.7, 8.0, 9.6], "ωB97M-V": [6.4, 8.6, 10.0], "spread": [1.6, 1.3, 1.1]}}}, "fastest_reaction_by_r²SCAN+rVV10_at_250_C": {"equation": "OH* + AcOH → OAc* + H₂O", "sort": "condensation of its O–H with the face's O–H group", "lengths_at_its_top_Å": {"O–H, parting": 1.17, "Si–O, parting": 1.78, "H–O, forming": 1.22, "Si–O, forming": 1.84}, "the_same_with_the_product_settled_to_a_lower_form_which_the_rates_do_not_use_eV": {"r²SCAN+rVV10": -0.14, "rev-vdW-DF2": -0.14, "optB88-vdW": -0.2, "HSE06-D3(BJ)": -0.17, "ωB97M-V": -0.16, "spread": "0.06 eV (43%)"}, "desorption_barrier_of_the_by_product_eV": {"r²SCAN+rVV10": 0.55, "rev-vdW-DF2": 0.53, "optB88-vdW": 0.59, "HSE06-D3(BJ)": 0.54, "ωB97M-V": 0.48, "spread": "0.11 eV (20%)"}, "vibrations": "calculated", "log10_prefactor_per_second_at_250_C": 12.2}, "other_reactions": [{"equation": "AcOH → OAc* + H*, by O–H scission, opening one of the face's Si–O bonds", "doubts": ["Its top is the highest structure on the lowest way through all that DFT's search calculated, and may be no true saddle.", "Some of these results are doubtful; see the notes after them."], "r²SCAN+rVV10": {"reaction_energy_eV": -0.92}, "notes_on_the_results": {"doubts": ["At 250 °C its product mostly falls back.", "Its top has no imaginary vibration among the atoms that were moved, so it's very flat, or needs more of the face to move."]}}]}}, "inhibitor_layers": {"oxidised Ru": {"form": "a layer of C₂H₃O₂ from AcOH, held by O–Ru bonds, in place of some of the face's OH (AcOH + OH* → C₂H₃O₂* + H₂O)", "doubts": ["Some of these results are doubtful; see the notes after them."], "molecules_in_the_cell": 6, "molecules_per_nm2": 3.8, "height_Å": 2.7, "bonds_to_the_face": {"O–Ru": {"for_each_molecule": 2.3, "mean_Å": 2.13}}, "share_of_the_face_hidden_from_above": 0.63, "widest_opening_from_above_Å": 4.7, "widest_opening_with_one_missing_Å": 4.7, "energy_of_adding_the_first_eV": {"r²SCAN+rVV10": -1.12, "rev-vdW-DF2": -1.0, "optB88-vdW": -1.07, "spread": "0.12 eV (11%)"}, "loss_by_heat": {"equation": "C₂H₃O₂* → C₂H₃O* + O*", "doubts": ["An acid's layer on a metal may also decompose by C–H scission, which wasn't searched, and so may go far sooner than this.", "Some of these results are doubtful; see the notes after them."], "reaction_energy_eV": {"r²SCAN+rVV10": 1.71, "rev-vdW-DF2": 1.51, "optB88-vdW": 1.54, "spread": "0.20 eV (12%)"}, "vibrations": "estimated", "log10_rate_of_crossing_its_top_per_molecule_per_second": {"r²SCAN+rVV10": [-11.2, -6.4, -3.2], "rev-vdW-DF2": [-9.2, -4.8, -1.9], "optB88-vdW": [-9.7, -5.2, -2.2], "spread": [2.0, 1.6, 1.3]}, "notes_on_the_results": {"doubts": ["By r²SCAN+rVV10 at 250 °C its product mostly falls back, so its rate of crossing is an upper limit on its decomposing by this path.", "In C₂H₃O₂* → C₂H₃O* + O* nothing was followed to the gas. Its products lie where the path ended, which may be far above their lowest places. So the molecule may decompose nearly as fast as it crosses that top.", "A path with a saddle 0.18 eV lower was passed over, for its poorer product or its other stages.", "The layer is crowded, in that its weakest molecule gains 0.8 eV less than a lone one in r²SCAN+rVV10. Any one molecule's loss can relieve that, so a fast loss may only thin the layer."]}}, "loss_by_H₂": {"equation": "C₂H₃O₂* + H₂ → AcOH + H*", "doubts": ["Some of these results are doubtful; see the notes after them."], "reaction_energy_with_the_by_product_in_the_gas_eV": {"r²SCAN+rVV10": 1.23, "rev-vdW-DF2": 1.16, "optB88-vdW": 1.35, "spread": "0.19 eV (15%)"}, "vibrations": "calculated", "log10_rate_per_molecule_per_second": {"r²SCAN+rVV10": [-6.5, -3.6, -2.0], "rev-vdW-DF2": [-6.0, -3.8, -2.6], "optB88-vdW": [-7.9, -4.8, -3.0], "spread": [1.9, 1.2, 1.0]}, "notes_on_the_results": {"doubts": ["The layer is crowded, in that its weakest molecule gains 0.8 eV less than a lone one in r²SCAN+rVV10. Any one molecule's loss can relieve that, so a fast loss may only thin the layer."]}}, "notes_on_the_results": {"doubts": ["Its first molecule's energy is -1.12 eV in r²SCAN+rVV10, where the separate calculation of its reactions on the clean face gave -0.43, at another site or in another pose or cell.", "The single point of the cell with 3 molecules lies 0.06 eV above its relaxation's last energy, so the two are in unlike electronic states.", "The program warned of the cell with 3 molecules (lower energy magnetic state).", "The program warned of the cell with 4 molecules (lower energy magnetic state)."]}}, "SiO₂": {"form": "a layer of C₂H₃O₂ from AcOH, held by O–Si bonds, in place of some of the face's OH (AcOH + OH* → C₂H₃O₂* + H₂O)", "molecules_in_the_cell": 5, "molecules_per_nm2": 3.4, "height_Å": 2.2, "bonds_to_the_face": {"O–Si": {"for_each_molecule": 1.0, "mean_Å": 1.65}}, "hydrogen_bonds": {"the face's O–H to its O": {"for_each_molecule": 0.2, "mean_Å": 1.73}}, "share_of_the_face_hidden_from_above": 0.6, "widest_opening_with_one_missing_Å": 7.0, "face's_protons_left_in_the_cell": {"O–H": 1}, "energy_of_adding_the_first_eV": {"r²SCAN+rVV10": -0.14, "rev-vdW-DF2": -0.14, "optB88-vdW": -0.2, "HSE06-D3(BJ)": -0.17, "ωB97M-V": -0.16, "spread": "0.06 eV (43%)"}, "loss_by_heat": {"equation": "C₂H₃O₂* + H* → AcOH", "doubts": ["Some of these results are doubtful; see the notes after them."], "reaction_energy_with_the_by_product_in_the_gas_eV": {"r²SCAN+rVV10": 1.58, "rev-vdW-DF2": 1.35, "optB88-vdW": 1.54, "HSE06-D3(BJ)": 1.57, "ωB97M-V": 1.6, "spread": "0.25 eV (16%)"}, "vibrations": "calculated", "log10_rate_per_molecule_per_second": {"r²SCAN+rVV10": [0.2, 3.3, 5.2], "rev-vdW-DF2": [2.6, 4.8, 6.3], "optB88-vdW": [0.8, 3.9, 5.8], "HSE06-D3(BJ)": [0.0, 2.8, 4.6], "ωB97M-V": [0.0, 3.3, 5.2], "spread": [2.6, 2.0, 1.7]}, "notes_on_the_results": {"doubts": ["The step C₂H₃O₂* + H* → AcOH uses up a cell's 1 remaining acidic H, so by itself it can take at most 1 of its 5 molecules, and only thins the layer.", "The layer is crowded, in that its weakest molecule gains 0.3 eV less than a lone one in r²SCAN+rVV10. Any one molecule's loss can relieve that, so a fast loss may only thin the layer."]}}, "loss_by_H₂": {"equation": "C₂H₃O₂* + H₂ → AcOH + H*", "doubts": ["Some of these results are doubtful; see the notes after them."], "reaction_energy_with_the_by_product_in_the_gas_eV": {"r²SCAN+rVV10": 1.15, "rev-vdW-DF2": 1.04, "optB88-vdW": 1.22, "HSE06-D3(BJ)": 1.04, "ωB97M-V": 1.14, "spread": "0.18 eV (16%)"}, "vibrations": "calculated", "log10_rate_per_molecule_per_second": {"r²SCAN+rVV10": [-16.6, -12.8, -10.3], "rev-vdW-DF2": [-16.5, -12.8, -10.2], "optB88-vdW": [-17.3, -13.4, -10.8], "HSE06-D3(BJ)": [-16.8, -13.0, -10.4], "ωB97M-V": [-18.7, -14.5]}, "notes_on_the_results": {"doubts": ["The layer is crowded, in that its weakest molecule gains 0.3 eV less than a lone one in r²SCAN+rVV10. Any one molecule's loss can relieve that, so a fast loss may only thin the layer."]}}}}, "precursor_on_a_full_layer": {"oxidised Ru": {"cell": "1.57 nm², with 162 atoms in the slab and its layer, 1×1 k-points and a cutoff of 540 eV", "not_searched": ["The layer leaves no site for addition of the face's O–H to its tmm ligand and its Ru.", "The clean face's reaction Ru(tmm)(CO)₃ → Ru(CO)₃* + tmm* wasn't searched here.", "The clean face's reaction Ru(tmm)(CO)₃ → C₇H₅O₃Ru* + H*, by C–H scission wasn't searched here.", "The clean face's reaction Ru(tmm)(CO)₃ → Ru(tmm)(CO)₂* + CO*, and then CO leaves to the gas wasn't searched here."], "whole_molecule": {"held_by": "no bond or hydrogen bond, going by distances", "shortest_distances_Å": {"its H to an inhibitor's O": 2.51}, "height_of_its_Ru_above_the_undisturbed_layer's_highest_heavy_atom_Å": 0.5, "bader_charge_of_the_bound_molecule_e": 0.01, "binding_energy_eV": {"r²SCAN+rVV10": -0.87, "rev-vdW-DF2": -0.74, "optB88-vdW": -1.01, "spread": "0.27 eV (31%)"}, "vibrations": "estimated", "desorption": {"log10_prefactor_per_second_at_250_C": 17.6, "log10_rate_constant_per_second": {"r²SCAN+rVV10": [8.5, 10.3, 11.4], "rev-vdW-DF2": [10.1, 11.6, 12.5], "optB88-vdW": [6.8, 8.9, 10.3], "spread": [3.3, 2.7, 2.2]}}}, "other_reactions": [{"equation": "[C₂H₃O₂]* + Ru(tmm)(CO)₃ → [C₂H₃O₂]Ru(tmm)(CO)₂* + CO, where the inhibitor's group is in square brackets", "doubts": ["Some of these results are doubtful; see the notes after them."], "r²SCAN+rVV10": {"reaction_energy_with_the_by_product_in_the_gas_eV": 0.83}, "notes_on_the_results": {"doubts": ["Its saddle wasn't followed down to the reactants and the products."]}}]}, "SiO₂": {"note": "These take the layer as given, though r²SCAN+rVV10 doesn't show it to stay at 150 or 250 or 350 °C.", "whole_molecule": {"held_by": "no bond or hydrogen bond, going by distances", "shortest_distances_Å": {"its C to an inhibitor's O": 3.03}, "height_of_its_Ru_above_the_undisturbed_layer's_highest_heavy_atom_Å": 0.7, "bader_charge_of_the_bound_molecule_e": 0.01, "binding_energy_eV": {"r²SCAN+rVV10": -0.61, "rev-vdW-DF2": -0.54, "optB88-vdW": -0.8, "HSE06-D3(BJ)": -0.64, "ωB97M-V": -0.66, "spread": "0.26 eV (43%)"}, "vibrations": "estimated", "desorption": {"log10_prefactor_per_second_at_250_C": 17.6, "log10_rate_constant_per_second": {"r²SCAN+rVV10": [11.6, 12.8, "at once"], "rev-vdW-DF2": [12.5, "at once", "at once"], "optB88-vdW": [9.4, 12.0], "HSE06-D3(BJ)": [11.2, 12.4, "at once"], "ωB97M-V": [12.3, "at once"]}}}, "fastest_reaction_by_r²SCAN+rVV10_at_250_C": {"equation": "[C₂H₃O₂]* + Ru(tmm)(CO)₃ → [C₂H₃O₂]Ru(tmm)(CO)₂* + CO, where the inhibitor's group is in square brackets", "doubts": ["Some of these results are doubtful; see the notes after them."], "sort": "an attack at a lone pair of the inhibitor's O", "lengths_at_its_top_Å": {"Ru–C, parting": 2.78, "Ru–O, forming": 2.63}, "reaction_energy_with_the_by_product_in_the_gas_eV": {"r²SCAN+rVV10": 0.91, "rev-vdW-DF2": 0.96, "optB88-vdW": 0.74, "HSE06-D3(BJ)": 0.88, "ωB97M-V": 0.65, "spread": "0.31 eV (34%)"}, "desorption_barrier_of_the_by_product_eV": {"r²SCAN+rVV10": 0.15, "rev-vdW-DF2": 0.15, "optB88-vdW": 0.23, "HSE06-D3(BJ)": 0.18, "ωB97M-V": 0.17, "spread": "0.08 eV (53%)"}, "vibrations": "estimated", "log10_prefactor_per_second_at_250_C": 13.5, "notes_on_the_results": {"doubts": ["Its saddle wasn't followed down to the reactants and the products."]}}, "other_reactions": [{"equation": "O–H* + Ru(tmm)(CO)₃ → O–Ru(CO)₃(tmm·H)*", "doubts": ["Some of these results are doubtful; see the notes after them."], "notes_on_the_results": {"doubts": ["At 250 °C its product mostly falls back.", "Its saddle wasn't followed down to the reactants and the products.", "Other bonds changed too, or an inhibitor was pushed up, and the energies include that."]}}]}}, "precursor_on_a_layer_with_one_molecule_missing": {"oxidised Ru": {"cell": "1.57 nm², with 157 atoms in the slab and its layer, 1×1 k-points and a cutoff of 540 eV", "doubts": ["Some of these results are doubtful; see the notes after them."], "not_searched": ["The clean face's reaction Ru(tmm)(CO)₃ → Ru(CO)₃* + tmm* wasn't searched here.", "The clean face's reaction Ru(tmm)(CO)₃ → C₇H₅O₃Ru* + H*, by C–H scission wasn't searched here.", "The clean face's reaction Ru(tmm)(CO)₃ → Ru(tmm)(CO)₂* + CO*, and then CO leaves to the gas wasn't searched here."], "whole_molecule": {"held_by": "hydrogen bonding of its O to the face's H", "shortest_distances_Å": {"its O to the face's H": 2.25}, "height_of_its_Ru_above_the_undisturbed_layer's_highest_heavy_atom_Å": 0.0, "bader_charge_of_the_bound_molecule_e": 0.0, "binding_energy_eV": {"r²SCAN+rVV10": -0.82, "rev-vdW-DF2": -0.61, "optB88-vdW": -0.94, "spread": "0.33 eV (40%)"}, "vibrations": "estimated", "desorption": {"log10_prefactor_per_second_at_250_C": 17.6, "log10_rate_constant_per_second": {"r²SCAN+rVV10": [9.1, 10.7, 11.8], "rev-vdW-DF2": [11.6, 12.8, "at once"], "optB88-vdW": [7.7, 9.6, 10.9], "spread": [3.9, 3.2, null]}}}, "other_reactions": [{"equation": "O–H* + Ru(tmm)(CO)₃ → O–Ru(CO)₃(tmm·H)*", "doubts": ["Some of these results are doubtful; see the notes after them."], "r²SCAN+rVV10": {"reaction_energy_eV": -0.24}, "notes_on_the_results": {"doubts": ["At 250 °C its product mostly falls back.", "The search met a form of the layer that lies 0.27 eV below the one that it was given, and its energies count from that.", "Other bonds changed too, or an inhibitor was pushed up, and the energies include that."]}}, {"equation": "[C₂H₃O₂]* + Ru(tmm)(CO)₃ → [C₂H₃O₂]Ru(tmm)(CO)₂* + CO, where the inhibitor's group is in square brackets", "doubts": ["Some of these results are doubtful; see the notes after them."], "r²SCAN+rVV10": {"reaction_energy_with_the_by_product_in_the_gas_eV": 1.0}, "notes_on_the_results": {"doubts": ["Its saddle wasn't followed down to the reactants and the products.", "The search met a form of the layer that lies 0.27 eV below the one that it was given, and its energies count from that.", "Other bonds changed too, or an inhibitor was pushed up, and the energies include that."]}}], "notes_on_the_results": {"doubts": ["The search met a form of the layer that lies 0.27 eV below the one that it was given, and its energies count from that.", "Other bonds changed too, or an inhibitor was pushed up, and the energies include that."]}}, "SiO₂": {"note": "These take the layer as given, though r²SCAN+rVV10 doesn't show it to stay at 150 or 250 or 350 °C.", "whole_molecule": {"held_by": "no bond or hydrogen bond, going by distances", "shortest_distances_Å": {"its O to an inhibitor's C": 2.84}, "height_of_its_Ru_above_the_undisturbed_layer's_highest_heavy_atom_Å": 0.1, "bader_charge_of_the_bound_molecule_e": 0.0, "binding_energy_eV": {"r²SCAN+rVV10": -0.65, "rev-vdW-DF2": -0.53, "optB88-vdW": -0.79, "HSE06-D3(BJ)": -0.65, "ωB97M-V": -0.69, "spread": "0.26 eV (40%)"}, "vibrations": "estimated", "desorption": {"log10_prefactor_per_second_at_250_C": 17.6, "log10_rate_constant_per_second": {"r²SCAN+rVV10": [11.2, 12.4, "at once"], "rev-vdW-DF2": [12.6, "at once", "at once"], "optB88-vdW": [9.5, 11.0, 12.1], "HSE06-D3(BJ)": [11.1, 12.4, "at once"], "ωB97M-V": [10.6, 12.0, 12.9], "spread": [3.1, null, null]}}}, "fastest_reaction_by_r²SCAN+rVV10_at_250_C": {"equation": "O–H* + Ru(tmm)(CO)₃ → O–Ru(CO)₃(tmm·H)*", "doubts": ["Some of these results are doubtful; see the notes after them."], "sort": "addition of the face's O–H to its tmm ligand and its Ru", "lengths_at_its_top_Å": {"O–H, parting": 1.6, "H–C, forming": 1.23, "Ru–O, forming": 2.99}, "reaction_energy_eV": {"rev-vdW-DF2": -0.29, "optB88-vdW": -0.68, "HSE06-D3(BJ)": -0.39, "ωB97M-V": -0.5}, "vibrations": "calculated and estimated", "log10_prefactor_per_second_at_250_C": 12.5, "notes_on_the_results": {"doubts": ["By r²SCAN+rVV10 at 250 °C its product mostly falls back, so its rate rests on the assumed further step, and would be higher if that is quicker."]}}, "other_reactions": [{"equation": "Ru(tmm)(CO)₃ → Ru(tmm)(CO)₂* + CO", "r²SCAN+rVV10": {"reaction_energy_with_the_by_product_in_the_gas_eV": 1.31}}, {"equation": "[C₂H₃O₂]* + Ru(tmm)(CO)₃ → [C₂H₃O₂]Ru(tmm)(CO)₂* + CO, where the inhibitor's group is in square brackets", "doubts": ["Some of these results are doubtful; see the notes after them."], "r²SCAN+rVV10": {"reaction_energy_with_the_by_product_in_the_gas_eV": 0.98}, "notes_on_the_results": {"doubts": ["Its saddle wasn't followed down to the reactants and the products."]}}]}}, "comparison": {"about": "These are calculated steps on ideal slabs, and no forecast of whether or where a film grows, even where the methods agree. A rule that we built on such steps called 22 of 50 published cases of selective deposition rightly (44%), where always saying “no selectivity” gets 25. What follows comes from the same states as the rates above. The precursor's uptake is how often an empty site gains it for at least a second. Where the bound molecule stays that long, every collision is assumed to count, less any that a calculated saddle before that state turns back. Otherwise it's the collisions times the chance of its likeliest reaction that leaves its central atom there. It has a range where a product can fall back or carry that atom off, or where the whole molecule, if it ignored its neighbours, would fill most sites but leaves within a second, as the further step that uses that state up takes a second or no time. Where r²SCAN+rVV10 has a by-product leave within that second, its calculated exit is the further step, and gives no range. By our own criterion the inhibitor stays where a lone molecule takes the layer's form within 100 s at 100 Pa, and then can't return to the gas within a second. A form that loses an H to a metal, or an acidic one to a bare metallic nitride's N or a metal's adsorbed O (whose hop to the metal is assumed), stays instead unless it's over 0.2 eV uphill in free energy, with that H adsorbed or gone as H₂ at 0.1 Pa, and always where we lack the H's energy. The layer is then taken to be complete, unless heat removes one of its molecules, or takes one over the top of a scission on a metal (other than a β hydrogen's), within a second, which may only thin it, and the precursor then has no rate. Nor has it where a form that wouldn't last crosses such a top, or loses one of two fragments other than H, sooner than it returns to the gas. Otherwise, where no form stays the surface is taken to be clean, though a few molecules may still break there, and where only another form does, whose layer wasn't calculated, the precursor has no rate. A layer is full by our own cut-off on what a further molecule gains, and a missing molecule's site is as it was before the inhibitor came. Further bonds, cross-links and reactions of a molecule's leftover ligands are left out, and only a few sorts of loss were searched. A form that has given off a by-product is assumed not to return, though on a hydroxylated oxide it might, by taking a neighbouring OH's proton.", "the_inhibitor's_fate": {"oxidised Ru": {"note": "These leave out a possible way of decomposing, which wasn't searched.", "r²SCAN+rVV10": ["stays", "stays", "stays"], "rev-vdW-DF2": ["stays", "stays", "stays"], "optB88-vdW": ["stays", "stays", "stays"]}, "SiO₂": {"r²SCAN+rVV10": ["is thinned by heat", "is thinned by heat", "is thinned by heat"], "rev-vdW-DF2": ["is thinned by heat", "is thinned by heat", "is thinned by heat"], "optB88-vdW": ["is thinned by heat", "is thinned by heat", "is thinned by heat"], "HSE06-D3(BJ)": ["stays", "is thinned by heat", "is thinned by heat"], "ωB97M-V": ["is thinned by heat", "is thinned by heat", "is thinned by heat"]}}, "log10_of_the_precursor's_uptake_on_oxidised Ru_over_that_on_SiO₂": {"without the inhibitor": {"r²SCAN+rVV10": [2.9, 3.1, "0.5 to 4.8"], "rev-vdW-DF2": [1.5, "0.7 to 2.5", "-1.2 to 4.7"], "optB88-vdW": [1.0, "0.4 to 2.1", "-1.5 to 4.3"], "spread": [1.9, 2.7, 2.0]}}, "at_250_C": {"the inhibitor": "By r²SCAN+rVV10, on oxidised Ru the inhibitor stays, and on SiO₂ it is thinned by heat. On oxidised Ru the layer may decompose far sooner than calculated, by a scission that wasn't searched. On SiO₂ heat removes a better-held molecule of the layer in about 10^-3 s (C₂H₃O₂* + H* → AcOH, +1.6 eV), but that uses up the acidic H, and so only thins it. What that leaves can differ from the calculated gap.", "without the inhibitor": "By r²SCAN+rVV10, on oxidised Ru the precursor is taken up by reacting (O–H* + Ru(tmm)(CO)₃ → O–Ru(CO)₃(tmm·H)*), at about 10^-1 s⁻¹. On oxidised Ru that reaction may have an easier way than the one that is given, so the rate may be too low. On SiO₂ the precursor is taken up by reacting (O–H* + Ru(tmm)(CO)₃ → O–Ru(CO)₃(tmm·H)*), at about 10^-4 s⁻¹. Its calculated uptake is at least tenfold faster on oxidised Ru by r²SCAN+rVV10, but left undecided between the two by rev-vdW-DF2 and optB88-vdW."}}}